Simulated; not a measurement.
{"formula": "Rb2LuSi4O10F", "space_group": "P2_1/m", "property": "vacancy", "of": {"defect": "O vacancy", "charge": 0}, "method": {"name": "r²SCAN supercell, relaxed in a fixed cell", "program": "dft", "known_error": "In 25 pure metals the vacancy's energy was 0.3 eV from the measured one on average and up to 1.1 eV off, and O's in twelve oxides 0.8 eV and up to 1.9; no alloy or metallic compound was checked, and of magnetic compounds only two oxides, whose O vacancies were 0.3 and 0.9 eV too high."}, "notes": ["Only the neutral defect was calculated, though in a crystal with a gap a charged one may cost less.", "An element's sites are numbered in the order in which the structure lists them.", "The remaining notes are on the crystal's structure and ground state.", "The gap in r²SCAN is typically 20 to 30% too narrow, by our tests."], "caution": "Some of these results are doubtful; see the notes after them.", "values": {"formation_energy_with_its_atom_put_in_its_element_eV": null, "element_as": null, "change_of_net_moment_muB": null}, "structure": {"cell": {"a": 11.683, "b": 8.537, "c": 11.854, "beta": 111.74}, "sites": [["Rb", "2e", 0.0021, 0.25, 0.4698], ["Rb", "2e", 0.0827, 0.25, 0.08], ["Rb", "2e", 0.4641, 0.25, 0.0302], ["Rb", "2e", 0.5551, 0.25, 0.4487], ["Lu", "4f", 0.2938, 0.0034, 0.7098], ["Si", "4f", 0.0172, 0.0688, 0.7542], ["Si", "4f", 0.224, 0.5675, 0.9638], ["Si", "4f", 0.2448, 0.0669, 0.3835], ["Si", "4f", 0.3866, 0.5625, 0.2281], ["O", "2e", 0.2775, 0.25, 0.3664], ["O", "2e", 0.5975, 0.25, 0.7836], ["O", "2e", 0.8183, 0.25, 0.0363], ["O", "2e", 0.9704, 0.25, 0.7466], ["O", "4f", 0.094, 0.0293, 0.8987], ["O", "4f", 0.096, 0.0335, 0.6734], ["O", "4f", 0.1054, 0.0419, 0.2831], ["O", "4f", 0.2563, 0.0239, 0.5166], ["O", "4f", 0.2734, 0.5039, 0.1044], ["O", "4f", 0.3204, 0.5394, 0.9011], ["O", "4f", 0.3418, 0.5345, 0.3424], ["O", "4f", 0.4903, 0.53, 0.7533], ["F", "2e", 0.3212, 0.25, 0.7498], ["F", "2e", 0.732, 0.25, 0.3228]], "relaxed_in": "r²SCAN", "starting_structure": "a measured one from the Crystallography Open Database"}, "ground_state": {"method": "r²SCAN", "program": "dft", "energy_above_hull_meV_per_atom": 0, "magnetic_order": "none"}, "notes_on_the_results": {"notes": ["Its energy isn't settled. Of the 36 atoms over 5.1 Å away, it moves 1 by more than the 0.5 Å that is allowed. The largest such move is O's 0.66 Å, so the supercell may be too small for it, or the crystal unstable. In a supercell of 72 atoms that repeats every 8.5 Å, the calculation gave 5.59 eV for the vacancy on O3, against O₂ molecules. A lone vacancy's energy in this crystal may be very different, so nothing here counts as a value. A learned potential (PET-OMat) gave DFT its first guess."]}, "run_times": {"this_property": ["The learned potential PET-OMat, relaxations of a supercell with a vacancy (71 atoms, 12 defect positions): 4.9 min on 16 vCPUs (AMD EPYC).", "r²SCAN relaxation in a fixed cell, 21 runs (9 k-points): from 30 s (71 atoms, 6 steps) to 80 s (71 atoms, 9 steps) on 16 vCPUs, summing to 20 min.", "r²SCAN single point, 58 runs: from 11 s (72 atoms, 18 k-points) to 1.7 min (71 atoms, 9 k-points, spin-polarised) on 16 vCPUs, summing to 45 min.", "Together these used 19 vCPU-hours.", "Its runs, timed or not, include those on the perfect crystal, but not any shared ones behind its element's energy."]}}